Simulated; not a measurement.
{"formula": "La2PdAu", "space_group": "P2_1/m", "property": "Bader charges", "method": {"name": "r²SCAN, with Bader's analysis of the density", "program": "our DFT code", "known_error": "In our tests on over 100 crystals, our DFT code's and VASP's mean charges of an element differed by 0.01 e in the median, and by about 0.3 e at most, in perchlorates, where our DFT code's match a calculation with all the electrons."}, "notes": ["A Bader charge is not an oxidation state: in a salt it's usually smaller, and in an alloy it also counts how the atoms share the space.", "Our own script averages the atoms' charges, and gives any maximum of the density on a bond between two like atoms of a non-metal or metalloid to those atoms.", "Electrons between the atoms, as in an electride, count as an atom's unless the density has a maximum there.", "The values leave out spin–orbit coupling."], "structure": {"cell": {"a": 6.075, "b": 4.684, "c": 7.996, "beta": 110.05}, "sites": [["La", "2e", 0.2266, 0.25, 0.4356], ["La", "2e", 0.2342, 0.25, 0.9275], ["Pd", "2e", 0.6738, 0.25, 0.2943], ["Au", "2e", 0.6764, 0.25, 0.7932]], "relaxed_in": "r²SCAN", "starting_structure": "a calculated one from the Alexandria database"}, "values": {"mean_charges_e": {"La": 1.43, "Pd": -1.39, "Au": -1.48}, "mean_basin_volumes_Å3": {"La": 23.6, "Pd": 28.5, "Au": 31.1}}, "ground_state": {"method": "r²SCAN", "program": "our DFT code", "energy_above_hull_meV_per_atom": 8, "magnetic_order": "none"}, "run_times": {"this_property": ["Our DFT code, r²SCAN single point with Bader charges (8 atoms, 420 k-points): 15 s on 16 vCPUs (AMD EPYC)."]}}